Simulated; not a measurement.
{"property": "adsorption energy", "adsorbate": "ZrCl4", "adsorbate_name": "zirconium tetrachloride", "adsorbate_formula": "Cl4Zr", "surface": "α-quartz SiO₂(0001) with 9.7 geminal silanols per nm²", "series": ["Adsorption of compounds of Zr on α-quartz SiO₂(0001) with 9.7 geminal silanols per nm², changing the ligands", "Adsorption of the compounds MCl4 on α-quartz SiO₂(0001) with 9.7 geminal silanols per nm², changing the central atom M", "Adsorption of ZrCl4 on hydroxylated SiO₂, changing its form and face", "Adsorption of ZrCl4 on α-quartz SiO₂(0001), changing how the surface is ended"], "definition": "The energy of the slab with one adsorbate, less those of the relaxed clean slab and the free adsorbate, so that a negative one means binding. It has no zero-point, thermal or spin–orbit term.", "method": "Plane-wave PAW DFT, with a dipole correction and Gaussian smearing of 0.01 eV, extrapolated to none. r²SCAN+rVV10 relaxed the slabs at a cutoff of 570 eV with the Γ point. rev-vdW-DF2, RPBE-D3, HSE06-D3 and ωB97M-V are self-consistent single points on those structures, at 510 eV (570 for ωB97M-V). D3 is the dftd3 library's, with zero damping for RPBE and Becke–Johnson damping for HSE06. The free adsorbate is in a box, at Γ. The DFT code's cutoffs are the middle of a smooth edge, and its single points have its search for lower electronic states. The slab's runs have no spin, and that with the adsorbate was tested for a magnetic state.", "slab": "The slab was cut from the bulk crystal, with five planes of Si. Its lowest layers are held at the bulk's places, and their cut bonds are capped with OH. Its top was annealed with the learned potential PET-MAD-S 1.6, and r²SCAN+rVV10 then chose among several forms. Its cell has 35 Si, 84 O and 28 H, and one adsorbate on one side, which is 0.70 per nm².", "search": "The learned potential PET-MAD with D3 and another learned potential proposed poses from 208 starts and 48 further moves. DFT took a few steps in 10 trials, and went on to relax 4. The search was for the whole molecule, and didn't look for its reactions, whose products may lie much lower. Starts were put in contact, so a barrier may lie between the gas and a structure here.", "known_errors": "Against 14 measured energies of small molecules on hydroxylated silica, r²SCAN+rVV10 failed our check. It missed them by 0.51 eV on average (95% of their mean), mostly binding too strongly, and changes between like cases by 0.30 eV (326%). The other methods' errors in the energies were 83% in rev-vdW-DF2, 78% in RPBE-D3, 101% in HSE06-D3 and 93% in ωB97M-V. All but one of those cases set a powder against the best site of a small patch of glass, which has deep hollows and strained Si. They leave out additions across a Si–O bond, by a rule made after the first results. On quartz, the one crystal, r²SCAN+rVV10's error was 5%. None of those adsorbates had Cl or Zr. In 76 adsorptions of molecules on silicon and, less often, its oxide and nitride, mostly weak ones, the mean differences from our values corrected to CCSD(T) were 8% (0.05 eV) for r²SCAN+rVV10, 10% for rev-vdW-DF2, 12% for ωB97M-V, 15% for RPBE-D3 and 17% for HSE06-D3. In 70 random cases, two searches that were at least as thorough as this one differed by over 0.05 eV in five (by up to 1.2 eV, or about 50%), and in a sixth only one of them found a minimum with the molecule whole. So a lower structure is missed in a few per cent or more. In 25 cases, 1.3 to 2 times the area moved the energy by 0.02 eV on average (1%), and 0.19 at most. In 27 cases on nine crystalline faces, a slab half as thick again moved it by 0.01 eV on average (1%) and 0.08 at most, but on rutile TiO₂(110) the thickness moved it by up to 0.3 eV (12%).", "adsorption_energy_eV": {"r²SCAN+rVV10": -1.18, "rev-vdW-DF2": -0.83, "RPBE-D3": -0.7, "HSE06-D3": -1.14, "ωB97M-V": -1.31}, "agreement": "The 5 functionals agree on the sign. They span 0.61 eV, or 52% of r²SCAN+rVV10's value.", "log10_of_the_desorption_rate_per_s": {"about": "Only an estimate, which takes the binding energy for the barrier. Its prefactor of 1e16 per second is assumed, and could be off by two or three powers of ten. Each 0.1 eV of error in the energy is about another, and r²SCAN+rVV10 mostly binds too strongly, so the true rate is probably higher, and may lie outside the range. A reaction may come first.", "150 °C": {"r²SCAN+rVV10": 2, "range_over_the_functionals": [0, 8]}, "300 °C": {"r²SCAN+rVV10": 6, "range_over_the_functionals": [4, 10]}}, "in_r²SCAN+rVV10": {"geometry": {"about": "A bond here is a distance within 0.4 Å of the sum of two covalent radii, or 0.3 Å with H.", "binding": "Its Zr is bonded to 2 O of the surface. It accepts 1 hydrogen bond.", "bonds_to_the_surface": {"adsorbate Zr (which had bonds to 4 Cl) to surface O (which had bonds to 1 H and 1 Si)": {"ang": [2.33, 2.42], "bond_index_ICOBI": [0.3, 0.23]}}, "hydrogen_bonds_ang": [{"surface O–H···Cl": 2.41}], "height_of_its_lowest_Cl_over_the_outermost_O_ang": 1.58, "its_most_changed_bonds_free_and_adsorbed_ang": {"Zr–Cl": [[2.323, 2.457], [2.323, 2.394], [2.323, 2.362], [2.324, 2.335]]}, "largest_move_in_the_slab_but_for_H_ang": {"O": 0.2}, "shortest_distance_to_its_periodic_images_ang": 8.5}, "parts_of_the_energy_eV": {"straining_the_slab": 0.91, "straining_the_adsorbate": 1.03, "joining_the_two_in_those_shapes": -3.12}, "rVV10's_term_within_the_whole_eV": -0.44, "bader_charges_e": {"net_on_the_adsorbate's_atoms": -0.04, "at_its_closest_bonds_before_and_after": {"adsorbate Zr (which had bonds to 4 Cl)": [2.35, 2.48], "surface O (which had bonds to 1 H and 1 Si)": [-1.47, -1.48]}}, "dipole_of_the_free_adsorbate_debye": 0.01, "shift_of_the_vacuum_level_on_adsorption_eV": 0.74, "vibrations": {"about": "Harmonic and unscaled. The slab is fixed but for atoms bonded to the adsorbate (unless 6.5 or more times as heavy as their partner), so some modes are partly the slab's. The zero-point change is with all of it fixed. The adsorbed list has only modes with over 12% of their kinetic energy on the adsorbate, so it may lack the Zr–O stretching against the surface, in which mostly the slab's lighter atom moves. Modes against the surface are rough, and those under 100 cm⁻¹ aren't listed.", "free_per_cm": [425, 423, 422, 373, 105, 104, 104], "adsorbed_per_cm": [395, 373, 361, 314, 299, 153, 150, 147, 134, 114, 108], "change_of_zero_point_energy_on_adsorption_eV": 0.03}, "other_relaxed_structures": [{"binding": "Its Zr is bonded to 2 O of the surface. It accepts 1 hydrogen bond.", "closest_bonds": ["adsorbate Zr (which had bonds to 4 Cl) to surface O (which had bonds to 1 H and 1 Si), 2.38 Å", "adsorbate Zr (which had bonds to 4 Cl) to surface O (which had bonds to 1 H and 1 Si), 2.43 Å"], "energy_from_the_same_zero_eV": -1.08}, {"binding": "Its Zr is bonded to 1 O of the surface. It accepts 1 hydrogen bond.", "closest_bonds": ["adsorbate Zr (which had bonds to 4 Cl) to surface O (which had bonds to 1 H and 1 Si), 2.33 Å"], "energy_from_the_same_zero_eV": -0.99}], "structure": {"about": "In Å, from the slab's nearest atom, with z along the outward normal.", "cell_ang": [[12.878, 0.0, 0.0], [-6.439, 11.153, 0.0], [0.0, 0.0, 30.0]], "adsorbate": ["Zr 0.41 1.51 1.73", "Cl 1.21 3.44 2.83", "Cl -1.83 2.25 1.36", "Cl 2.70 0.67 1.38", "Cl -0.10 0.00 3.43"], "nearest_atoms_of_the_slab": ["O 0.00 0.00 0.00", "H 3.68 2.80 0.84", "O 0.82 2.78 -0.29", "H -1.73 4.67 0.07", "H 1.79 2.87 -0.35", "H -0.97 -0.11 -0.16", "H 5.05 0.27 -0.20", "H 3.77 -1.63 -0.01", "H -4.21 3.46 -0.21", "O 3.78 3.22 -0.03", "O 2.16 0.13 -1.65", "O -2.37 1.66 -1.67", "O -4.56 1.66 -0.14", "O -0.81 4.96 -0.09", "O 4.72 -1.46 -0.09", "O 5.47 1.12 -0.45", "Si 0.97 -0.80 -1.11", "O -3.81 4.32 -0.43", "Si -3.62 0.79 -1.14", "O 1.72 -2.07 -0.46", "O -2.85 -0.48 -0.47", "Si 0.07 4.04 -1.09", "Si 4.70 2.37 -1.11"]}}, "orbital_levels_from_the_vacuum_eV": {"about": "A thin slab's edges differ from a thick crystal's, and may be those of either face. An empty level within 1.2 eV of the vacuum is left out.", "r²SCAN+rVV10": {"clean_slab_over_the_whole_zone": {"highest_filled": -8.37, "lowest_empty": -1.91}, "free_adsorbate": {"highest_filled": -8.67, "lowest_empty": -3.37}, "with_the_adsorbate_on_the_mesh": {"highest_filled": -8.19, "lowest_empty": -3.49, "shares_of_those_on_the_adsorbate": [0.94, 0.93]}}, "HSE06": {"clean_slab_over_the_whole_zone": {"highest_filled": -9.29, "lowest_empty": -1.64}, "free_adsorbate": {"highest_filled": -9.3, "lowest_empty": -3.11}, "with_the_adsorbate_on_the_mesh": {"highest_filled": -8.8, "lowest_empty": -3.18, "shares_of_those_on_the_adsorbate": [0.95, 0.93]}}}, "runs_below": "They are those on the slab with its adsorbate, and any that ran out of memory. The references' had like inputs, and are left out with their warnings. The first steps were stopped after six on purpose, which the DFT code can call a failure.", "run_times": ["relaxations with a learned potential, and not DFT (152 atoms): 22 s on one shared H100.", "search for poses with the learned potential PET-MAD-S 1.6.0 and D3 (152 atoms): 1,807 s on 16 vCPUs (AMD EPYC).", "r²SCAN+rVV10 first steps from several poses in the DFT code, 3 runs (152 atoms): 206 to 399 s each on 8 vCPUs (AMD EPYC).", "r²SCAN+rVV10 relaxation, 3 runs (152 atoms): 47 to 226 s each on 8 vCPUs (AMD EPYC).", "r²SCAN+rVV10 forces at displaced structures, for vibrations, in the DFT code (152 atoms): 1,457 s on 8 vCPUs (AMD EPYC).", "r²SCAN+rVV10 single point, 3 runs (152 atoms): 190 to 396 s each on 8 vCPUs (AMD EPYC).", "rev-vdW-DF2 and RPBE single points (152 atoms): 45 s on 8 vCPUs (AMD EPYC).", "HSE06 single point (152 atoms): 18 s on one H200.", "ωB97M-V single point (152 atoms): 21 s on one H200."]}